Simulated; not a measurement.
{"formula": "AuPuBr4", "space_group": "C2/c", "property": "effective masses", "method": {"name": "r²SCAN+rVV10 without spin–orbit coupling or phonons, as the bare bands' conductivity masses, averaged over each edge's carriers at 300 K", "program": "The DFT code and BoltzTraP2 26.3.1"}, "notes": ["A carrier's mass is the harmonic mean over directions.", "The distance to the next band is the least at one k-point, among the states within 0.1 eV of the edge.", "The masses are averaged over magnetic domains.", "The moments are held in their order, which a real crystal may have lost at 300 K. Another order, even of nearly the same energy, can halve or double a heavy mass.", "Values are capped at 50 mₑ. A heavier mass is only rough, and the interpolation's noise can make it far too light.", "In reality an actinide's 5f bands are much changed by spin–orbit coupling and by correlation, which are left out, so the figures for any edge that is made of them are only a rough guide.", "The remaining notes are on the crystal's structure and ground state.", "A partly filled 5f shell has several states in r²SCAN, and a calculation can end in one that is up to 0.1 eV per atom above the lowest, with another gap and another ranking of the magnetic orders.", "r²SCAN puts the filled 5f levels of plutonium too high and the empty ones too low, so the real gap may be much wider than r²SCAN's, as it was by 1.5 to 2 eV in our tests of three dioxides.", "With spin–orbit coupling a gap in r²SCAN+rVV10 is usually too narrow, so it needn't be nearer the real one than the gap without.", "r²SCAN+rVV10 can choose the wrong magnetic order, or give one to a crystal that really has none."], "caution": "Some of these results are doubtful; see the notes after them.", "structure": {"cell": {"a": 8.419, "b": 16.328, "c": 6.782, "beta": 120.51}, "sites": [["Au", "4e", 0, 0.0679, 0.25], ["Pu", "4e", 0, 0.6897, 0.25], ["Br", "8f", 0.2065, 0.4459, 0.7277], ["Br", "8f", 0.2422, 0.307, 0.2412]], "relaxed_in": "r²SCAN+rVV10", "starting_structure": "a calculated one from the Alexandria database"}, "values": {"electron_mass_mₑ": "over 50", "electron_masses_by_direction_mₑ": {"along a": 26, "normal to the ab plane": "over 50", "along b": "over 50"}, "electron_mass_within_layers_mₑ": 39, "electron_density_of_states_mass_mₑ": 18, "effective_density_of_conduction_states_at_300_K_per_cm3": 1.8e+21, "distance_to_the_next_conduction_band_of_its_spin_eV": 0.0, "hole_mass_mₑ": "over 50", "hole_masses_by_direction_mₑ": {"at 5° from a": "over 50", "at 5° from the normal to the ab plane": "over 50", "along b": "over 50"}, "hole_mass_within_layers_mₑ": "over 50", "hole_density_of_states_mass_mₑ": 29, "effective_density_of_valence_states_at_300_K_per_cm3": 3.8e+21, "distance_to_the_next_valence_band_of_its_spin_eV": 0.0}, "ground_state": {"method": "r²SCAN+rVV10", "program": "dft", "energy_above_hull_meV_per_atom": 105, "magnetic_order": "antiferromagnetic"}, "notes_on_the_results": {"notes": ["Electrons: 25.8 mₑ along a, 84 normal to the ab plane and 130 along b, with a harmonic mean of 51. Within the layers the mass runs from 25.8 mₑ along a to 84 normal to the ab plane, with a harmonic mean of 39.4, or 34.0 with the heavier counted as 50. Their density-of-states mass, with all bands and valleys, is 17.6 mₑ. At the edge's own wavevector, the next band of its spin lies 0.07 eV higher. Among the states within 0.1 eV of the edge, that vertical distance falls to zero.", "Holes: 550 mₑ at 5° from a, 940 at 5° from the normal to the ab plane and 1100 along b, with a harmonic mean of 790. Within the layers the mass runs from 550 mₑ at 5° from a to 940 at 5° from the normal to the ab plane, with a harmonic mean of 690. Their density-of-states mass, with all bands and valleys, is 28.6 mₑ. Two bands of one spin meet at the edge, to within 5 meV.", "The gap of these bands, 1.02 eV, is well under HSE06's, 3.10, so their edges may be other states than the real ones, or have other shapes.", "The magnetic cell is twice as large as the crystal's primitive cell. That folds the bands, so the next band can be the same one, brought from another wavevector.", "The interpolation failed our checks on a uniform k-mesh of 72 points, so these masses are from one of 200, with any finer points near the band edges.", "A check of the slopes at some points suggests that the interpolation makes the electrons about 11% too heavy.", "The remaining notes are on the crystal's structure and ground state.", "The ground state's moments on plutonium are the spins alone, without the orbital moments that spin–orbit coupling brings. The real moments on plutonium, and their order, may be quite different, or they may vanish.", "In its magnetic order, a distortion strains the crystal by up to 0.5% and shifts atoms by up to 0.05 Å, which is averaged out in the structure that is given."], "on_the_method": {"known_error": "We have no test on magnets or on bands as narrow as its electrons' and holes', whose masses depend strongly on the functional, and whose real carriers often hop as small polarons."}}, "run_times": {"this_property": ["r²SCAN+rVV10 single point with band energies, 15 runs (24 atoms, 48 k-points, spin-polarised): from 2.1 min (bands at 101 k-points) to 8.4 min (bands at 160 k-points) on 16 vCPUs, summing to 67 min.", "BoltzTraP2, band interpolation and Boltzmann transport, 2 runs (24 atoms, 20 bands): 5 s (38 irreducible k-points) and 5 s (345 irreducible k-points) on 4 vCPUs (AMD EPYC).", "Together these used 18 vCPU-hours."]}}